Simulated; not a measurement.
{"formula": "Rb3Sr(PO4)2", "space_group": "C2/m", "property": "band gap", "method": {"name": "HSE06, without phonons or spin–orbit coupling", "program": "dft", "known_error": "We have no test on such magnets, and in our tests on 44 magnetic insulators of 3d metals HSE06 missed the measured gap by 0.7 eV on average."}, "notes": ["The least direct gap is taken within one spin.", "Coordinates of k are in the reciprocal axes of the conventional cell.", "The remaining notes are on the crystal's structure and ground state.", "r²SCAN can choose the wrong magnetic order, or give one to a crystal that really has none."], "caution": "The crystal's structure or ground state is in some doubt; see the notes after the results.", "values": {"band_gap_eV": 1.16, "gap_type": "indirect, but nearly direct", "valence_top_at": "zone-boundary point k = (0.5, 0.5, 0)", "conduction_bottom_at": "zone-boundary point k = (1, 0, −0.5)", "least_direct_gap_eV": 1.17, "least_direct_gap_at": "zone-boundary point k = (1, 0, −0.5)", "sizes_of_the_largest_moments_within_atomic_spheres_μB": {"O": 0.31}}, "structure": {"cell": {"a": 10.368, "b": 5.932, "c": 7.745, "beta": 96.09}, "sites": [["Rb", "2a", 0, 0, 0], ["Rb", "4i", 0.3273, 0, 0.2993], ["Sr", "2c", 0, 0, 0.5], ["P", "4i", 0.3485, 0, 0.7537], ["O", "4i", 0.1996, 0, 0.7127], ["O", "4i", 0.3743, 0, 0.9553], ["O", "8j", 0.093, 0.2875, 0.3212]], "relaxed_in": "r²SCAN", "starting_structure": "a calculated one from the Alexandria database"}, "ground_state": {"method": "r²SCAN", "program": "dft", "energy_above_hull_meV_per_atom": 44, "band_gap_eV": 0.56, "magnetic_order": "ferromagnetic", "kind_of_order_is_decided_in_this_method": false}, "notes_on_the_results": {"notes": ["Both edges belong to the minority spin.", "The remaining notes are on the crystal's structure and ground state.", "The crystal's relaxation began in space group P-3m1 with 14 atoms in the primitive cell, and didn't keep that symmetry.", "The magnetic order is undecided, since the lowest states are too close to rank with confidence.", "The gap depends on the order: in r²SCAN and on the same k-points, another state, with opposed spins and no net moment, has a gap that is 0.12 eV wider."]}, "run_times": {"this_property": ["HSE06 single point with band energies (14 atoms, 36 k-points, bands at 4 k-points, spin-polarised): 43 s on 16 vCPUs (Intel Xeon)."]}}